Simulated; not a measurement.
{"material": "amorphous Nb₆₀Hf₃₃Te₇ oxide", "nominal_atomic_percent": {"Hf": 10.0, "Nb": 18.18, "O": 69.7, "Te": 2.12}, "how_its_cells_were_made": "The learned potential PET-MAD-S 1.6 cooled 6 melts of about 99 atoms (starting temperature 3600 to 4400 K) at 80 to 97 K/ps, with its pressure corrected to DFT's, to 45% of their starting temperature, and then to 300 K in a few ps. VASP, in r²SCAN+rVV10 without spin, then relaxed each glass's atoms and volume at 0 K. Springs kept the hot anions from pairing. So fast a quench leaves more disorder than a real glass has, and the composition may really crystallise or unmix.", "cell": "Number 6 of 6. One cell's values scatter about the glass's.", "atoms_in_the_cell": {"Hf": 10, "Nb": 18, "O": 69, "Te": 2}, "structure": {"method": "A learned potential's quench, last relaxed in r²SCAN+rVV10 by our DFT code.", "cubic_cell_side_angstrom": 11.119, "positions_angstrom": {"Hf": [[1.09, 3.48, 4.23], [3.73, 4.53, 5.9], [11.03, 0.18, 10.9], [6.72, 7.0, 3.3], [3.36, 6.87, 0.17], [7.96, 2.78, 10.81], [5.39, 4.02, 1.23], [6.62, 6.52, 10.81], [2.91, 9.72, 8.7], [9.09, 6.17, 8.74]], "Nb": [[10.77, 9.55, 7.97], [5.52, 0.72, 10.28], [9.13, 8.0, 0.74], [8.63, 4.52, 3.07], [1.74, 3.29, 0.73], [10.56, 3.26, 9.1], [9.18, 10.74, 2.72], [6.26, 2.51, 4.36], [5.95, 2.93, 7.71], [0.15, 6.12, 2.1], [3.21, 10.09, 0.9], [5.58, 10.75, 2.85], [1.05, 7.75, 5.7], [5.29, 6.97, 7.82], [8.06, 10.2, 9.57], [8.3, 8.14, 6.17], [3.03, 6.99, 3.41], [1.61, 5.38, 8.44]], "O": [[6.96, 2.14, 9.06], [1.22, 3.8, 9.66], [8.06, 2.87, 3.97], [6.79, 5.06, 2.39], [4.37, 8.57, 8.05], [3.6, 0.01, 10.22], [5.7, 4.73, 7.58], [1.29, 6.16, 6.62], [7.94, 5.7, 4.35], [10.32, 0.61, 1.69], [3.34, 8.26, 1.85], [9.36, 6.25, 2.15], [4.02, 6.39, 6.59], [3.65, 10.88, 2.58], [6.49, 7.84, 6.59], [4.82, 6.66, 9.75], [0.96, 10.19, 9.34], [2.09, 3.21, 5.91], [8.58, 9.59, 7.54], [3.08, 4.38, 7.98], [7.44, 0.1, 2.33], [4.5, 2.02, 8.99], [4.77, 6.64, 3.79], [1.98, 6.49, 9.8], [6.68, 4.51, 10.83], [8.86, 6.51, 6.77], [10.95, 2.04, 4.79], [5.77, 0.64, 4.45], [9.96, 2.05, 10.44], [6.25, 10.63, 8.99], [11.05, 11.01, 6.62], [2.66, 8.27, 4.79], [1.38, 1.67, 11.08], [3.15, 0.13, 7.42], [2.2, 6.08, 1.79], [7.96, 8.29, 4.39], [5.78, 9.04, 3.24], [7.57, 8.59, 10.37], [10.66, 4.58, 3.52], [10.47, 8.5, 6.01], [3.47, 3.96, 0.43], [8.82, 4.08, 9.32], [1.52, 8.81, 7.32], [4.29, 2.47, 6.6], [9.83, 10.98, 9.07], [9.49, 8.94, 2.45], [1.43, 10.34, 0.86], [8.81, 6.42, 10.75], [5.34, 4.05, 4.87], [9.59, 9.74, 0.02], [0.31, 4.55, 0.92], [6.93, 2.33, 6.3], [10.8, 5.11, 8.29], [5.01, 6.12, 1.04], [11.06, 7.47, 0.82], [10.23, 7.94, 8.78], [7.7, 0.52, 10.76], [1.85, 2.82, 2.54], [2.59, 5.16, 4.27], [3.24, 8.71, 10.53], [5.37, 2.6, 2.7], [0.75, 7.05, 3.78], [9.36, 11.01, 4.55], [8.57, 3.48, 1.43], [7.3, 7.59, 1.45], [10.76, 2.36, 7.58], [5.95, 2.22, 0.29], [7.1, 6.55, 8.78], [5.33, 10.67, 0.75]], "Te": [[9.83, 1.16, 5.98], [2.88, 1.94, 7.79]]}}, "density": {"method": "The volume that VASP's r²SCAN+rVV10 gave after the learned potential's quench.", "known_error": "It was 4% from the measured density (root mean square) in 45 oxide glasses and dense films.", "g_per_cm3": 5.82}, "thermal_conductivity": {"method": "Calculated by the harmonic theory of Allen and Feldman, in r²SCAN+rVV10 without spin, by our plane-wave PAW DFT code. That relaxed the cell's atoms again at its volume, to 0.003 eV/Å, and found its force constants by perturbation theory, at 500 eV and Γ. They were interpolated to 4×4×4 wavevectors, with the long-ranged forces of the Born charges. A mode's diffusivity sums its couplings to the others by the heat flux, and we gave that sum's delta function a Gaussian's standard deviation of 1.1 meV, which is four spacings of the lower half of the modes. The modes have Bose–Einstein statistics, and the structure is frozen at every temperature. Anharmonicity, the long free paths of sound waves, any electrons' heat and a film's interfaces are left out.", "known_error": "It usually reads low, and it failed its check on films. For about 55 bulk oxide glasses at room temperature, it gave a median 0.8 of the measured value, and 0.65 to 1.1 for eight in ten. About a quarter of those were measured as diffusivities, which we multiplied by our own heat capacities. For 19 oxide and nitride films the median was 0.8 too, but that range was 0.5 to 1.6, and it predicted the changes between one laboratory's films no better than assuming none. In–Zn and In–Ga–Zn oxides read 0.45 to 0.75, and no oxide of Hf or Zr could be checked. Other temperatures are nearly unchecked, and the cold values can be much lower still, as Si₃N₄'s was at 100 K.", "at_300_k_w_per_m_k": 0.712, "along_x_y_and_z_at_300_k_w_per_m_k": [0.718, 0.702, 0.717], "by_temperature_w_per_m_k": {"100 K": 0.367, "150 K": 0.497, "200 K": 0.592, "250 K": 0.661, "300 K": 0.712, "400 K": 0.778, "500 K": 0.817, "600 K": 0.84}}, "dielectric_response": {"method": "Perturbation theory in r²SCAN+rVV10 by our DFT code, on a shifted 2×2×2 mesh, with the ions' part from the harmonic modes at Γ. One soft mode can dominate that part in a cell.", "known_error": "These weren't themselves checked against measurements. In 356 oxide cells both constants were a median 2% above those of a method in VASP, whose static constant erred by about 25% against measured oxides. That one was 1.6 to 1.8 times too high for five of nine films with much La or Zr, and only 0.4 to 0.6 of the four highest measured constants, those of Nb₂O₅, SrTa₂O₆, LaLuO₃ and a bismuth borate.", "electronic_dielectric_constant": 4.45, "static_dielectric_constant": 19.2, "mean_born_charges_e": {"Hf": 5.41, "Nb": 5.79, "O": -2.44, "Te": 4.86}}, "run_times": ["r²SCAN+rVV10 relaxation, perturbation theory with a field and Allen–Feldman sums in our DFT code (99 atoms): 780 s on 16 vCPUs (AMD EPYC)."]}